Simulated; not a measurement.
{"formula": "InZr3N2", "space_group": "P6_3/mmc", "property": "surface energy and work function", "of": {"face": "(1 0 -1 1)", "terminations": ["In (out of InZrN), with Zr at 0.59 Å, ZrN (out of InZrN) at 1.31 Å, Zr at 2.10 Å, N at 2.38 Å, InN (out of InZrN) at 2.82 Å and Zr at 3.38 Å beneath it as cut", "Zr (out of InZrN), with N at 1.11 Å, In (out of InZrN) at 1.52 Å, Zr at 2.11 Å, Zr at 2.22 Å, ZrN (out of InZrN) at 2.83 Å and N at 3.33 Å beneath it as cut"]}, "method": {"name": "r²SCAN on a slab", "program": "dft", "known_error": "In our r²SCAN tests, work functions were 0.2 eV too low on average and up to 0.7 (37 faces of 16 crystals), and five elements' mean surface energies within 21% of measurement; compounds' are untested."}, "notes": ["The surface stress is rough: in our test on one face of a metal, it went from 0.8 to 1.9 N/m with the mesh and the thickness.", "The cut isn't flat, but goes round some atoms.", "The cut breaks 29.8 Zr–Zr (3.21 to 3.26 Å), 11.9 Zr–N (2.29 Å), 7.5 In–Zr (3.12 Å) and 6.0 In–In (3.26 Å) bonds per nm², for the two new faces together.", "The slab's two sides differ, so its energy and stress are their means, and any pair of numbers is in the order of the terminations.", "The slab is bare and stoichiometric. A learned potential (PET-OMat) chose its cut and starting positions, from which r²SCAN relaxed it, with its middle held. A reconstruction may have been missed, and no other thickness was tried."], "structure": {"cell": {"a": 3.258, "c": 20.374}, "sites": [["In", "2b", 0, 0, 0.25], ["Zr", "2a", 0, 0, 0], ["Zr", "4f", "1/3", "2/3", 0.128], ["N", "4f", "1/3", "2/3", 0.5642]], "relaxed_in": "r²SCAN", "starting_structure": "a calculated one from the Open Quantum Materials Database", "slab": {"atoms": 48, "thickness_A": 11.2, "surface_cell": {"a": 3.26, "b": 20.63, "gamma": 85.5}}}, "values": {"mean_surface_energy_J_per_m2": 1.66, "work_function_eV": [3.49, 3.16], "mean_tensile_surface_stress_averaged_over_directions_N_per_m": 2.5, "outer_atoms_move_out_from_slab_middle_A": [{"In": -0.1}, {"Zr": -0.27}]}, "ground_state": {"method": "r²SCAN", "program": "dft", "energy_above_hull_meV_per_atom": 26, "magnetic_order": "none"}, "run_times": {"this_property": ["The learned potential PET-OMat, first guess at the structure, which DFT may not use (12 atoms): 11 s on 4 vCPUs (AMD EPYC).", "The learned potential PET-OMat, screening and relaxations of candidate slabs, 4 runs: from 29 s (at most 112 atoms, 1 face) to 2.4 min (at most 112 atoms, 13 faces) on 16 vCPUs, summing to 4.8 min.", "r²SCAN relaxation in a fixed cell (48 atoms, 24 k-points, cell with vacuum, 7 steps): 6 s on one H100 GPU.", "r²SCAN relaxation in a fixed cell (12 atoms, 144 k-points, cell with vacuum, 5 steps): 14 s on 16 vCPUs (AMD EPYC).", "r²SCAN single point, 5 runs: from 18 s (12 atoms, 1,156 k-points) to 3.4 min (48 atoms, 51 k-points, cell with vacuum) on 4 vCPUs, summing to 9.8 min.", "r²SCAN relaxation in a fixed cell (48 atoms, 24 k-points, cell with vacuum, 7 steps): 2.4 min on 16 vCPUs (AMD EPYC).", "r²SCAN single point (48 atoms, 51 k-points, cell with vacuum): 1.8 min on 16 vCPUs (AMD EPYC).", "Together these used 3.1 vCPU-hours and 6 s of an H100.", "These runs were for 3 cuts of its faces together."]}}